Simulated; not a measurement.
{"formula": "BaZnGe", "space_group": "P-6m2", "property": "optical response and colour of a metal", "method": {"name": "r²SCAN", "program": "dft", "known_error": "In our tests on 21 metals, its reflectance near 633 nm missed the measured one by 4 percentage points in the median, but by 19 to 28 in copper, TiN and AuAl₂, and in an earlier test by 38 in VN."}, "notes": ["The spectrum is that of independent particles, without local fields or spin–orbit coupling. The free electrons' damping isn't calculated, but taken as 0.1 eV. The transitions between bands are smeared by 0.1 eV, and their lifetimes, which would smooth peaks and dips, are left out.", "A reflectance is a flat surface's at normal incidence, and the colour is that of its mirror reflection in daylight. They and ε are means over polarisations. The film is free-standing and has that mean ε, and the sunlight is AM1.5G. The sphere is far smaller than the wavelength, and a value for a range is a mean over photon energy. The dip is the lowest clear local minimum from 390 to 750 nm, and its place is only rough."], "caution": "Some of these results are doubtful; see the notes after them.", "structure": {"cell": {"a": 4.4, "c": 4.919}, "sites": [["Ba", "1a", 0, 0, 0], ["Zn", "1d", "1/3", "2/3", 0.5], ["Ge", "1f", "2/3", "1/3", 0.5]], "relaxed_in": "r²SCAN", "starting_structure": "a calculated one from the Alexandria database"}, "values": {"unscreened_plasma_energy_of_free_electrons_eV": null, "polarisation_of_plasmon_and_onset": "none, as they are those of the mean ε", "lowest_plasmon_eV": null, "interband_onset_eV": null, "reflectance_percent": {"450 nm": 38, "550 nm": 32, "633 nm": 48, "650 nm": 51}, "permittivity_at_633_nm": {"ε1": -1.8, "ε2": 11}, "dip_in_reflectance": {"wavelength_nm": 530, "reflectance_percent": 31}, "interband_ε2": {"0.5 eV": 5.8, "0.75 eV": 1.6, "1 eV": 7.5, "1.25 eV": 32, "1.5 eV": 26, "2 eV": 10, "3 eV": 15, "5 eV": 6.9}, "plasmonic_quality_−ε1/ε2_at_633_nm": 0.15, "colour_CIELAB": {"L*": 66, "a*": 13, "b*": -4, "C*": 13}, "sunlight_absorbed_by_an_opaque_piece_percent": 55, "daylight_through_a_10_nm_film_percent": 45, "width_of_hyperbolic_range_eV": 0.0, "absorption_of_a_small_sphere_in_water_um2_per_um3": {"400 to 700 nm": 13, "700 to 1350 nm": 4.1}, "mean_interband_ε2_from_800_to_2500_nm": 15}, "ground_state": {"method": "r²SCAN", "program": "dft", "energy_above_hull_meV_per_atom": 5, "magnetic_order": "none"}, "notes_on_the_results": {"notes": ["In this method it is a semimetal, whose few free carriers depend on how the Fermi level is smeared. Their plasma energy comes out about 1.3 eV (1.5 across c and 0.7 along c), which is too rough to count as a value, and the plasmon gets none either.", "Up to 8 eV, the mean ε₂ of the transitions between bands has local peaks of 31 at 1.3 eV and 15 at 3.0 eV. It is already over 1 at 0.3 eV, the lowest energy that is looked at, so no onset is given.", "At 633 nm, by axis, ε is −4.6 + 13i across c and 4.0 + 8.1i along c. Depending on the polarisation, it reflects 55% across c and 33% along c, a contrast of 23 points by the unrounded values.", "Between 0.5 and 5 eV, a small sphere of it in water absorbs with its most prominent peak at 2.07 eV, where its cross-section for each volume is 18 μm² per μm³ and ε is −0.57 + 10i for the polarisation that absorbs most. By 5 eV that cross-section has risen further, to 78. The sphere's plasmon needs ε₁ near −3.5 and a small ε₂.", "From 3.12 eV to 4.67 eV, ε₁ is negative for one polarisation and positive for another, and that is the widest of several such stretches. But to count as hyperbolic it has to be larger in size than ε₂ in both, and no such range is 0.05 eV wide. Within that stretch it comes nearest at 4.10 eV, where ε is −4.9 + 8.6i across c and 6.0 + 11i along c.", "The remaining notes are on the crystal's structure and ground state.", "The crystal lies 5 meV per atom above another structure of this formula, a measured one (COD 1527801) in space group P6_3/mmc."]}, "run_times": {"this_property": ["r²SCAN single point with independent-particle optics (3 atoms, 900 k-points, 47 bands, k·p interpolation between the k-points): 32 s on 4 vCPUs (AMD EPYC)."]}}